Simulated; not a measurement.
{"material": "amorphous SiO₂/largely crystalline HfO₂ with an oxide layer of Sc", "family": "dipole layers between amorphous silica and largely crystalline hafnia", "design": {"dopant": "Sc", "codopant": null, "share": 50}, "added_cations_1e14_per_cm2": {"Sc": 7.26}, "method": "Learned potentials made this structure. NEP89 quenched the two films, and PET-MAD relaxed them, and then, with every mass set to 25 u, melted the middle of the stack at 5000 K, held it at 3200 K for 4.5 ps, cooled it to 1400 K in 9 ps and then to 100 K, and relaxed it. r²SCAN at 500 eV (PAW, Γ point, dipole correction) then relaxed it for up to 12 steps, towards 0.12 eV/Å. Atoms tagged 0 stayed where the potentials put them, and those tagged 2 moved as one body. The undoped stacks' and crystalline oxides' values were calculated beforehand in the DFT code, with the same PAW files. A threshold shift is the vacuum step of a blank, which is the same stack with a layer of HfO₂, less this stack's.", "check_against_measurements": "This method missed its check: for six elements, differences between mean shifts were 0.32 V off, where 0.25 was allowed and predicting no change gives 0.44. That supports a large change's direction, and not its size. The other quantities are unchecked. Measured with Sc alone, in other stacks: −0.05 V for a whole film of its oxide, with fixed charge taken out (Adachi et al., ECS Transactions 11(4), 157, 2007).", "limits": "There is no silicon channel, gate metal or fixed charge, and the layer was put at the interface by hand. The potentials have no explicit long-range electrostatics. PET-MAD's energies favour large dipoles more than r²SCAN's do, so it probably exaggerates differences between layers. The slab's free faces can set its gap. The melt's height is fixed by an assumed volume for each oxide, which the added thickness mostly repeats.", "note": "This is one small glass. Its step scatters from glass to glass by 0.6 to 1.2 V, depending on the layer, so only the mean of many is a prediction. A state's shares are as the DFT code divides it among the atoms, and another division would give other shares.", "zero_of_the_shifts": "The blank only adds HfO₂ to HfO₂, which should shift nothing, yet its vacuum step lies 0.26 ± 0.05 V from that of the stack with no layer, for an unknown cause. So the zero of these shifts is unsure by about that much, and those from the blank were mostly more negative than the measured ones. This layer's mean shift is negative from the blank and positive from the stack with no layer, so the calculation doesn't show which way it moves a threshold.", "threshold_shift_of_all_cells_V": {"mean": -0.062, "standard_error": 0.065, "cells": 127, "mean_from_the_stack_with_no_layer": 0.209}, "r2SCAN": {"vacuum_step_hafnia_less_silica_eV": -1.066, "slab_gap_eV": 4.537, "highest_filled_state_shares": {"Si": 0.0, "O": 0.95, "Hf": 0.04, "Sc": 0.01}, "lowest_empty_state_shares": {"Si": 0.0, "O": 0.39, "Hf": 0.6, "Sc": 0.0}, "threshold_shift_V": -0.175, "largest_force_left_eV_per_angstrom": 0.086, "dopants": {"Sc": {"effective_coordination_number": 4.75, "oxygen_bond_angstrom": 2.07, "share_of_its_oxygens_on_Si": 0.48, "share_of_its_oxygens_on_Hf": 0.52}}, "Si_O_Si_bridges": 40, "oxygens_on_one_Si": 15, "O_O_bonds": 0}, "structure_from_the_learned_potentials": {"cell_angstrom": [10.5, 10.5, 29.0], "elements": "Si Si O O O O Si Si O Si Si Si O O Si O O O O O Si Si Si O Si Si O O Si Si O Si O O O O O Si Si O O O O O O O O O O O Si O Si O O O Si O O O Si O O O O O O O O Si Si O O O O O Hf Hf Hf O O O Hf O O O O O Hf O Hf O Hf O O O O Hf O O Hf O Hf Hf Hf O O Hf Hf O Hf O O O O O Hf O O O O O Hf Hf Hf O Hf O Hf O O O O O O Hf O O O O O Hf O Hf Sc O Sc O O Sc O Sc Sc O O Sc O O O Sc O O O Sc", "tags": "11101110100010000010101010011111000100001110011001001010010111100110010111211111121212222121212112221222111211222212111221212112221111222222112111111111111111111111", "positions_angstrom": [[0.221, 0.388, 11.402], [8.193, 1.033, 9.436], [3.966, 5.903, 10.788], [2.651, 1.291, 7.437], [4.888, 1.74, 14.531], [7.73, 8.644, 12.986], [5.811, 8.457, 16.113], [8.625, 1.405, 6.327], [6.066, 6.707, 12.216], [2.862, 2.906, 7.367], [1.826, 6.92, 8.72], [10.411, 3.842, 6.278], [3.699, 8.813, 11.321], [6.499, 3.457, 7.601], [7.624, 4.631, 7.645], [4.256, 3.054, 6.446], [7.015, 5.874, 6.821], [8.949, 10.359, 5.905], [3.321, 5.159, 15.726], [7.37, 8.236, 5.779], [8.892, 9.697, 13.449], [3.783, 0.12, 7.474], [2.89, 4.549, 10.095], [3.461, 9.398, 6.443], [7.506, 7.448, 11.928], [7.291, 8.768, 8.985], [8.755, 1.414, 7.971], [7.962, 4.421, 13.886], [9.029, 4.928, 12.775], [7.579, 3.884, 10.439], [9.513, 0.712, 10.339], [2.89, 7.412, 11.272], [2.096, 7.242, 5.574], [6.136, 8.044, 8.095], [7.091, 1.838, 5.841], [2.326, 6.781, 12.602], [9.135, 4.276, 7.19], [0.604, 6.722, 6.061], [6.324, 7.329, 6.632], [3.176, 3.6, 8.826], [2.26, 3.154, 13.842], [0.57, 1.626, 12.426], [7.427, 2.324, 10.036], [7.843, 4.937, 9.208], [9.776, 2.42, 5.696], [7.494, 8.007, 10.398], [1.864, 7.848, 10.034], [1.421, 3.504, 6.861], [3.222, 7.095, 7.897], [8.824, 3.982, 11.454], [3.409, 7.758, 6.419], [8.639, 8.682, 8.026], [5.235, 5.354, 11.926], [4.869, 7.239, 5.91], [3.909, 0.952, 11.372], [10.0, 7.893, 5.796], [8.78, 8.806, 6.378], [1.6, 10.461, 10.637], [7.026, 10.352, 9.233], [6.118, 4.294, 11.068], [1.082, 2.042, 13.921], [4.61, 4.521, 13.158], [1.74, 5.504, 9.575], [5.224, 0.85, 7.25], [3.758, 9.966, 8.935], [8.721, 6.422, 12.185], [2.774, 3.645, 11.356], [0.204, 5.249, 5.441], [0.657, 6.54, 7.679], [3.253, 10.237, 10.539], [5.748, 2.313, 6.729], [10.086, 9.706, 12.328], [3.316, 7.414, 18.193], [6.24, 2.57, 19.831], [7.852, 2.523, 23.554], [0.822, 1.232, 17.788], [7.739, 6.16, 17.272], [4.951, 4.155, 19.398], [4.879, 7.87, 19.467], [3.666, 9.451, 19.806], [6.988, 9.62, 15.968], [2.602, 6.027, 23.547], [9.942, 7.673, 19.439], [10.294, 2.526, 23.497], [1.164, 9.428, 16.548], [7.854, 6.021, 23.549], [2.596, 9.526, 23.551], [10.248, 7.778, 21.54], [8.999, 7.775, 23.126], [8.599, 4.213, 17.539], [6.412, 9.522, 22.026], [0.92, 2.602, 19.91], [9.0, 0.772, 23.129], [0.725, 5.992, 19.974], [7.525, 4.269, 21.737], [1.756, 0.74, 14.685], [8.654, 7.999, 17.61], [3.746, 0.774, 23.127], [4.998, 0.773, 21.542], [7.527, 0.77, 21.74], [2.222, 2.699, 18.207], [4.998, 7.772, 21.54], [3.746, 7.776, 23.124], [3.748, 4.275, 23.128], [10.076, 0.878, 19.376], [6.338, 6.928, 15.903], [8.909, 2.557, 19.464], [1.162, 6.028, 22.02], [7.514, 9.703, 18.149], [3.256, 4.623, 18.49], [6.412, 6.022, 22.025], [7.526, 7.774, 21.738], [4.998, 4.273, 21.544], [10.249, 0.774, 21.541], [0.74, 7.417, 17.903], [10.295, 6.027, 23.494], [2.172, 5.892, 17.262], [8.813, 0.729, 17.594], [3.702, 2.383, 19.552], [2.276, 7.778, 21.732], [2.277, 0.777, 21.735], [3.372, 0.302, 17.779], [6.411, 2.52, 22.027], [7.434, 2.537, 17.982], [1.16, 9.527, 22.021], [8.943, 9.589, 19.602], [4.747, 0.666, 19.39], [10.29, 9.527, 23.496], [1.163, 2.526, 22.023], [2.601, 2.526, 23.552], [5.896, 4.025, 17.56], [8.73, 6.042, 19.252], [5.785, 6.023, 19.765], [5.887, 8.357, 17.801], [5.037, 9.522, 23.494], [8.999, 4.271, 23.124], [5.043, 2.522, 23.5], [5.045, 6.026, 23.5], [7.847, 9.523, 23.559], [2.277, 4.276, 21.737], [3.365, 2.524, 16.542], [10.035, 4.373, 19.336], [10.249, 4.272, 21.538], [2.2, 9.167, 18.256], [4.655, 3.724, 15.693], [8.138, 0.608, 13.636], [0.027, 0.456, 16.026], [1.244, 6.476, 15.499], [9.077, 6.063, 15.901], [9.089, 3.947, 15.389], [7.496, 2.504, 15.909], [10.32, 7.754, 16.022], [6.779, 0.951, 14.962], [6.169, 0.829, 17.922], [4.468, 9.19, 15.606], [3.842, 2.546, 12.581], [9.633, 9.341, 14.875], [10.467, 4.811, 13.533], [0.87, 4.288, 17.741], [1.945, 5.346, 13.959], [10.377, 2.346, 14.996], [6.237, 9.538, 19.898], [0.931, 9.522, 19.768], [3.519, 0.558, 15.714]]}, "structure_after_r2SCAN": {"cell_angstrom": [10.5, 10.5, 29.0], "elements": "Si Si O O O O Si Si O Si Si Si O O Si O O O O O Si Si Si O Si Si O O Si Si O Si O O O O O Si Si O O O O O O O O O O O Si O Si O O O Si O O O Si O O O O O O O O Si Si O O O O O Hf Hf Hf O O O Hf O O O O O Hf O Hf O Hf O O O O Hf O O Hf O Hf Hf Hf O O Hf Hf O Hf O O O O O Hf O O O O O Hf Hf Hf O Hf O Hf O O O O O O Hf O O O O O Hf O Hf Sc O Sc O O Sc O Sc Sc O O Sc O O O Sc O O O Sc", "tags": "11101110100010000010101010011111000100001110011001001010010111100110010111211111121212222121212112221222111211222212111221212112221111222222112111111111111111111111", "positions_angstrom": [[0.201, 0.426, 11.317], [8.167, 1.037, 9.416], [3.953, 5.9, 10.753], [2.651, 1.291, 7.437], [4.696, 1.746, 14.327], [7.672, 8.635, 12.893], [5.622, 8.474, 15.711], [8.625, 1.405, 6.327], [6.035, 6.684, 12.174], [2.862, 2.906, 7.367], [1.826, 6.92, 8.72], [10.411, 3.842, 6.278], [3.708, 8.834, 11.302], [6.499, 3.457, 7.601], [7.624, 4.631, 7.645], [4.256, 3.054, 6.446], [7.015, 5.874, 6.821], [8.949, 10.359, 5.905], [3.019, 5.144, 15.583], [7.37, 8.236, 5.779], [8.759, 9.792, 13.245], [3.783, 0.12, 7.474], [2.878, 4.571, 10.074], [3.461, 9.398, 6.443], [7.468, 7.416, 11.874], [7.291, 8.768, 8.985], [8.755, 1.414, 7.971], [7.861, 4.448, 13.746], [8.97, 4.912, 12.671], [7.534, 3.862, 10.402], [9.506, 0.716, 10.255], [2.892, 7.445, 11.235], [2.096, 7.242, 5.574], [6.136, 8.044, 8.095], [7.091, 1.838, 5.841], [2.297, 6.813, 12.537], [9.135, 4.276, 7.19], [0.604, 6.722, 6.061], [6.324, 7.329, 6.632], [3.176, 3.6, 8.826], [2.199, 3.188, 13.754], [0.479, 1.748, 12.241], [7.366, 2.311, 9.991], [7.843, 4.937, 9.208], [9.776, 2.42, 5.696], [7.477, 7.975, 10.358], [1.857, 7.871, 10.008], [1.421, 3.504, 6.861], [3.222, 7.095, 7.897], [8.799, 3.935, 11.384], [3.409, 7.758, 6.419], [8.639, 8.682, 8.026], [5.204, 5.334, 11.902], [4.869, 7.239, 5.91], [3.923, 0.97, 11.291], [10.0, 7.893, 5.796], [8.78, 8.806, 6.378], [1.599, 10.473, 10.611], [7.026, 10.352, 9.233], [6.07, 4.271, 11.028], [0.98, 2.12, 13.747], [4.566, 4.504, 13.124], [1.722, 5.512, 9.557], [5.224, 0.85, 7.25], [3.758, 9.966, 8.935], [8.701, 6.408, 12.086], [2.7, 3.678, 11.33], [0.204, 5.249, 5.441], [0.657, 6.54, 7.679], [3.245, 10.242, 10.51], [5.748, 2.313, 6.729], [10.047, 9.75, 12.237], [3.034, 7.475, 17.881], [5.897, 2.601, 19.521], [7.49, 2.564, 23.216], [0.72, 1.081, 17.612], [7.53, 6.308, 16.903], [4.61, 4.171, 19.071], [4.594, 7.92, 19.108], [3.344, 9.486, 19.548], [6.759, 9.684, 15.643], [2.24, 6.068, 23.21], [9.628, 7.769, 19.124], [9.932, 2.567, 23.159], [1.078, 9.442, 16.161], [7.492, 6.062, 23.211], [2.234, 9.568, 23.214], [9.886, 7.819, 21.202], [8.637, 7.816, 22.789], [8.214, 4.333, 17.276], [6.05, 9.564, 21.689], [0.56, 2.686, 19.575], [8.638, 0.813, 22.791], [0.412, 6.023, 19.613], [7.163, 4.31, 21.399], [1.585, 0.738, 14.386], [8.449, 8.112, 17.269], [3.384, 0.815, 22.789], [4.636, 0.814, 21.204], [7.165, 0.811, 21.403], [1.86, 2.81, 17.914], [4.636, 7.813, 21.202], [3.384, 7.816, 22.786], [3.386, 4.316, 22.791], [9.778, 0.899, 19.07], [6.205, 6.976, 15.467], [8.588, 2.597, 19.118], [0.8, 6.068, 21.683], [7.244, 9.756, 17.811], [2.869, 4.671, 18.275], [6.05, 6.062, 21.688], [7.164, 7.815, 21.401], [4.636, 4.314, 21.206], [9.887, 0.815, 21.203], [0.473, 7.539, 17.623], [9.933, 6.068, 23.156], [1.836, 5.97, 17.05], [8.631, 0.729, 17.298], [3.364, 2.368, 19.176], [1.914, 7.819, 21.395], [1.915, 0.818, 21.398], [3.353, 0.075, 17.382], [6.049, 2.561, 21.689], [7.123, 2.585, 17.661], [0.798, 9.568, 21.684], [8.592, 9.637, 19.333], [4.464, 0.685, 19.039], [9.928, 9.568, 23.158], [0.801, 2.567, 21.686], [2.239, 2.568, 23.215], [5.478, 3.906, 17.216], [8.408, 6.16, 18.941], [5.43, 6.049, 19.423], [5.668, 8.323, 17.414], [4.675, 9.564, 23.156], [8.637, 4.312, 22.786], [4.681, 2.564, 23.163], [4.683, 6.068, 23.162], [7.485, 9.564, 23.222], [1.915, 4.317, 21.399], [3.004, 2.405, 16.311], [9.657, 4.45, 19.022], [9.887, 4.313, 21.201], [1.918, 9.235, 17.98], [4.276, 3.643, 15.456], [7.954, 0.679, 13.267], [-0.101, 0.495, 15.788], [1.065, 6.588, 15.255], [8.955, 6.136, 15.65], [8.976, 3.982, 15.256], [7.409, 2.479, 15.642], [10.144, 7.86, 15.729], [6.622, 1.0, 14.646], [5.943, 0.874, 17.595], [4.294, 9.13, 15.116], [3.79, 2.537, 12.492], [9.403, 9.511, 14.719], [10.386, 4.763, 13.438], [0.47, 4.335, 17.372], [1.827, 5.374, 13.835], [10.286, 2.387, 14.843], [5.914, 9.567, 19.532], [0.584, 9.554, 19.479], [3.315, 0.43, 15.4]]}, "run_times": ["melt and quench of 2 cells with the learned potential PET-MAD, 64 runs (164 atoms): 3,988 to 5,623 s each on 4 vCPUs (AMD EPYC).", "r²SCAN relaxation, 127 runs (164 atoms): 100 to 1,087 s each on 16 vCPUs (AMD EPYC, Intel Xeon).", "HSE06 single point, 4 runs (164 atoms): 388 to 533 s each on 16 vCPUs (AMD EPYC)."]}